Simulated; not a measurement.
{"formula": "KSb4F13", "space_group": "I4/m", "property": "Seebeck coefficient against doping and temperature", "of": {"carriers": "electrons"}, "method": {"name": "Boltzmann equation at a constant relaxation time, on HSE06's bands with spin–orbit coupling, as our own script fitted them to its levels and r²SCAN's", "program": "The DFT code and BoltzTraP2 26.3.1", "known_error": "In our only tests with gaps over 1 eV in r²SCAN, on three oxides and TiCoSb, whose gaps reach 2.2 eV, it fell short of all 14 measured coefficients, typically by a third."}, "notes": ["BoltzTraP2 interpolated the bands from 84 k-points that symmetry leaves distinct, and misses further points near the edges by about 1 meV.", "Each mass is that of one parabolic band with as many electrons and the same conductivity or Seebeck coefficient.", "The values without an axis are for grains of all orientations side by side.", "While one sign of carrier conducts, the coefficient depends on how the relaxation time changes with energy, and not on its length. The second set of values has scattering in proportion to the density of states, which in doped crystals missed measurements by more, nearly always falling short, and sometimes had the wrong sign.", "The highest power factor is sought among the dopings of 10¹⁷ to 10²¹ per cm³ that give the coefficient the carriers' own sign, and leave the Fermi level within 0.5 eV of the gap.", "Doping only moves the Fermi level in the static crystal's bands, which is crude at 10²¹ per cm³. Phonon drag and polarons are left out, and whether the crystal can be so doped or so heated isn't calculated.", "The remaining notes are on the crystal's structure and ground state.", "A real form can lie above another if it is made at high pressure or temperature. DFT can also misrank two forms, as r²SCAN puts rutile above anatase, and hcp Co above bcc.", "The gap of a halide in r²SCAN+rVV10 is typically 25 to 35% too narrow, by our tests."], "caution": "The crystal's structure or ground state is in some doubt; see the notes after the results.", "values": {"net_doping_per_cm3": [1e+18, 1e+19, 1e+20, 1e+21], "seebeck_coefficient_microvolt_per_K": {"300 K": [-615, -418, -228, -76], "600 K": [-701, -502, -306, -118], "900 K": [-742, -543, -345, -152]}, "seebeck_coefficient_with_scattering_by_density_of_states_microvolt_per_K": {"300 K": [-545, -348, -162, -64], "600 K": [-651, -453, -259, -96], "900 K": [-703, -505, -308, -123]}, "seebeck_coefficient_by_axis_microvolt_per_K": {"a": {"300 K": [-592, -394, -202, -37], "600 K": [-674, -476, -280, -110], "900 K": [-739, -541, -345, -171]}, "c": {"300 K": [-636, -439, -251, -93], "600 K": [-717, -519, -321, -122], "900 K": [-743, -544, -346, -143]}}, "conductivity_over_relaxation_time_1e18_per_ohm_m_s": {"300 K": [0.017, 0.17, 1.6, 12], "600 K": [0.013, 0.13, 1.3, 11], "900 K": [0.011, 0.11, 1.1, 9.1]}, "conductivity_over_relaxation_time_by_axis_1e18_per_ohm_m_s": {"a": {"300 K": [0.012, 0.12, 1.1, 5.8], "600 K": [0.0075, 0.075, 0.71, 4.9], "900 K": [0.0057, 0.057, 0.56, 4.6]}, "c": {"300 K": [0.026, 0.26, 2.6, 26], "600 K": [0.024, 0.24, 2.4, 22], "900 K": [0.021, 0.21, 2.0, 18]}}, "fermi_level_above_the_conduction_band_bottom_eV": {"300 K": [-0.12, -0.06, 0.01, 0.11], "600 K": [-0.3, -0.18, -0.06, 0.1], "900 K": [-0.51, -0.33, -0.15, 0.06]}, "conductivity_mass_in_electron_masses": {"300 K": [1.7, 1.7, 1.8, 2.3], "600 K": [2.2, 2.2, 2.2, 2.6], "900 K": [2.6, 2.6, 2.7, 3.1]}, "seebeck_mass_in_electron_masses": {"300 K": [2.6, 2.6, 2.6, 2.6], "600 K": [2.5, 2.5, 2.5, 2.2], "900 K": [2.3, 2.3, 2.3, 2.1]}, "highest_power_factor_over_relaxation_time_1e10_W_per_m_K2_s": {"300 K": 10, "600 K": 18, "900 K": 22}, "doping_at_that_power_factor_per_cm3": {"300 K": 3e+20, "600 K": 5e+20, "900 K": 7e+20}, "seebeck_coefficient_at_that_power_factor_microvolt_per_K": {"300 K": -142, "600 K": -176, "900 K": -184}, "gap_of_these_bands_eV": 5.98}, "structure": {"cell": {"a": 9.913, "c": 5.556}, "sites": [["K", "2a", 0, 0, 0], ["Sb", "8h", 0.2256, 0.4944, 0], ["F", "2b", 0, 0, 0.5], ["F", "8h", 0.0683, 0.6178, 0], ["F", "16i", 0.1123, 0.2041, 0.2516]], "relaxed_in": "r²SCAN+rVV10", "starting_structure": "a calculated one from the Materials Project"}, "ground_state": {"method": "r²SCAN+rVV10", "program": "dft", "energy_above_hull_meV_per_atom": 63, "magnetic_order": "none"}, "notes_on_the_results": {"notes": ["The bands are r²SCAN's, corrected by a fit to HSE06's own levels at 36 k-points. Near the edges the fit misses a point that is left out of it by about 3 meV, on average.", "The bands have a gap of 5.98 eV, against a gap of 5.12 eV in r²SCAN with spin–orbit coupling.", "Within 0.3 eV of their bottom, the conduction bands have minima at a point near k = (0.01, 0, 0.46) (2 valleys) and at the zone-boundary point k = (1, 0, 0) (one valley, 0.19 eV higher). Here k is in the reciprocal axes of the conventional cell. Valleys with a barrier of under 15 meV between them count as one.", "The remaining notes are on the crystal's structure and ground state.", "The crystal lies 63 meV per atom above another structure of this formula, one from the Materials Project in space group I-4."]}, "run_times": {"this_property": ["r²SCAN single point, 2 runs (18 atoms): 11 s (32 k-points) and 13 s (160 k-points) on 4 vCPUs (AMD EPYC).", "r²SCAN single point with band energies (18 atoms, 32 k-points, bands at 46 k-points): 7 s on 16 vCPUs (AMD EPYC).", "r²SCAN single point with band energies, 2 runs (18 atoms, 32 k-points): 14 s (bands at 25 k-points) and 17 s (bands at 30 k-points) on 4 vCPUs (AMD EPYC).", "r²SCAN+SOC single point with band energies, 3 runs (18 atoms, 32 k-points): from 11 s (bands at 6 k-points) to 65 s (bands at 88 k-points) on 16 vCPUs (Intel Xeon), summing to 95 s.", "Gaussian-process model of a hybrid's correction to the bands, 3 runs: 2 to 3 s each on 4 vCPUs (Intel Xeon), summing to 7 s.", "HSE06+SOC single point with band energies, 4 runs (18 atoms, 3×3×3 k-mesh, light settings): from 79 s (bands at 6 k-points) to 1.7 min (bands at 9 k-points) on 32 vCPUs (Intel Xeon), summing to 6.2 min.", "BoltzTraP2, band interpolation and Boltzmann transport (18 atoms, 10 bands, 84 irreducible k-points): 7 s on 4 vCPUs (Intel Xeon).", "BoltzTraP2, band interpolation and search for valleys (18 atoms, 10 bands, 84 irreducible k-points): 5 s on 4 vCPUs (Intel Xeon).", "Together these used 3.8 vCPU-hours."]}}